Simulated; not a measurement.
{"formula": "TaRu2Be", "space_group": "Fm-3m", "property": "Bader charges", "method": {"name": "r²SCAN, with Bader's analysis of the density", "program": "our DFT code", "known_error": "In our tests on over 100 crystals, our DFT code's and VASP's mean charges of an element differed by 0.01 e in the median, and by about 0.3 e at most, in perchlorates, where our DFT code's match a calculation with all the electrons."}, "notes": ["A Bader charge is not an oxidation state: in a salt it's usually smaller, and in an alloy it also counts how the atoms share the space.", "Our own script averages the atoms' charges, and gives any maximum of the density on a bond between two like atoms of a non-metal or metalloid to those atoms.", "Electrons between the atoms, as in an electride, count as an atom's unless the density has a maximum there.", "The values leave out spin–orbit coupling."], "structure": {"cell": {"a": 6.004}, "sites": [["Ta", "4a", 0, 0, 0], ["Ru", "8c", 0.25, 0.25, 0.25], ["Be", "4b", 0.5, 0.5, 0.5]], "relaxed_in": "r²SCAN", "starting_structure": "a calculated one from the Materials Project"}, "values": {"mean_charges_e": {"Ta": 1.33, "Ru": -1.36, "Be": 1.39}, "mean_basin_volumes_Å3": {"Ta": 12.4, "Ru": 19.3, "Be": 3.2}}, "ground_state": {"method": "r²SCAN", "program": "our DFT code", "energy_above_hull_meV_per_atom": 64, "magnetic_order": "none"}, "notes_on_the_results": {"notes": ["The remaining notes are on the crystal's structure and ground state.", "Another structure of this formula, one from OQMD in space group P4/mmm, lies 28 meV per atom below the crystal."]}, "run_times": {"this_property": ["Our DFT code, r²SCAN single point with Bader charges (4 atoms, 16×16×16 k-mesh): 15 s on 4 vCPUs (Intel Xeon)."]}}